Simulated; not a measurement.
{"formula": "Na2CaPd2O6", "space_group": "C2/m", "property": "refractive index and optical absorption", "method": {"name": "r²SCAN by independent particles, moved to HSE06's gap, without excitons, local fields, phonons or spin–orbit coupling", "program": "dft", "known_error": "In our tests on 54 crystals with direct gaps over 1.2 eV, it missed the refractive index measured below the gap by 3% on average, while Abbe numbers were about a quarter too high, and absorption near the edge was often only half the measured."}, "notes": ["If this gap lies between the filled and the empty d levels of Pd, excitations within that shell can absorb light far below it.", "The onsets share the error of HSE06's gap. We have no test on such crystals, and in our tests on nine compounds of Pd, Pt or Ir without moments, none an oxide, fluoride or chloride, HSE06 missed the measured gap by 0.3 eV on average, either way.", "Coordinates of k are in the reciprocal axes of the conventional cell.", "The remaining notes are on the crystal's structure and ground state.", "In our tests on compounds of Rh, Ir, Pd, Pt or Au with oxygen or a halogen, the gap in r²SCAN was typically 30 to 50% narrower than HSE06's, which may itself be too wide."], "values": {"refractive_index_at_long_wavelengths": 2.33, "electronic_permittivity": 5.42, "refractive_index_at_589_nm": 2.5, "refractive_index_at_589_nm_by_polarisation": {"perpendicular to the ab plane": 2.25, "along b": 2.62, "along a": 2.62}, "birefringence_at_long_wavelengths": 0.294, "birefringence_at_589_nm": 0.371, "abbe_number": 8.3, "onset_of_direct_absorption_at_1_per_μm_eV": 2.86, "onset_above_band_gap_eV": 0.24, "onset_of_direct_absorption_at_10_per_μm_eV": 3.01, "direct_absorption_at_589_nm_per_μm": 0, "efficiency_of_an_ideal_solar_cell_0.5_μm_thick_by_direct_absorption_percent": 5.7}, "structure": {"cell": {"a": 5.306, "b": 9.489, "c": 5.808, "beta": 108.82}, "sites": [["Na", "4g", 0, 0.1638, 0], ["Ca", "2c", 0, 0, 0.5], ["Pd", "4h", 0, 0.3353, 0.5], ["O", "4i", 0.2933, 0, 0.2944], ["O", "8j", 0.2467, 0.1862, 0.7003]], "relaxed_in": "r²SCAN", "starting_structure": "a calculated one from the Alexandria database"}, "ground_state": {"method": "r²SCAN", "program": "dft", "energy_above_hull_meV_per_atom": 44, "magnetic_order": "none"}, "notes_on_the_results": {"notes": ["Every transition is moved up by 1.32 eV, which makes the least direct gap 2.84 eV, as in HSE06. The band gap in HSE06 is 2.62 eV, and without phonons nothing is absorbed between the two.", "The transition across r²SCAN's least direct gap, at a point near k = (0.13, 1, 0.31), is weak: its Kane energy 2|p|²/m is 0.11 eV, as a mean over polarisations. The first transition at that point whose mean Kane energy is 1 eV or more lies 2.24 eV higher.", "Some polarisation reaches 1 per μm at 2.84 eV, and at 2.97 eV all of them do, a spread of 0.13 eV. The first polarisation lies at 30° from a and the last at 38° from c, 80° apart.", "Up to 10 eV, the mean ε₂, smoothed by 0.1 eV, has peaks of 15 at 5.5 eV, 2.2 at 7.2 eV and 1.3 at 9.5 eV.", "Sunlight (AM1.5G) offers 4.8 mA/cm² above the band gap of 2.62 eV, of which a film 500 nm thick on a mirror, with no reflection at its front, absorbs 2.7 by direct transitions. With only the radiative loss of a perfect absorber with that gap, a film's efficiency would be 5.7%."]}, "run_times": {"this_property": ["HSE06 single point with band energies (11 atoms, 5×5×5 k-mesh, bands at 7 k-points): 25 s on 16 vCPUs (Intel Xeon).", "r²SCAN single point with independent-particle optics (11 atoms, 120 k-points, 60-point k-mesh for the optics, 97 bands, k·p interpolation between the k-points): 84 s on 4 vCPUs (Intel Xeon).", "r²SCAN single point with independent-particle optics (11 atoms, 120 k-points, 1 k-point for the optics, 31 empty bands): 35 s on 4 vCPUs (Intel Xeon).", "Together these used 15 vCPU-minutes."]}}